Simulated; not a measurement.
{"formula": "Tl2NbI4Br2", "space_group": "C2/m", "property": "magnetic ground state among collinear orders", "method": {"name": "r²SCAN+rVV10", "program": "dft", "known_error": "On insulators without a U in our tests, it told rightly whether a magnet has a net moment or is an antiferromagnet in 124 of 135, missed measured ordered moments by 0.4 μB on average, and gave an order to 9 of 22 that really have none. Its competing phases and elements may have used any of our builds. Put on one zero, their energies agreed within 0.13 meV per atom in nine of ten, but about one magnetic run in fifty ended in another state."}, "notes": ["The moments are spins alone, and a site's is that within a sphere whose radius is about 0.4 of its atom's shortest bond. That holds only a third to three quarters of a 4d or 5d ion's spin.", "The values with spin–orbit coupling rest on a further run, with no atom moved and the spins started along c. All the others leave it out.", "Without a U, the gap in r²SCAN+rVV10 of a compound with moments on an open d shell can be several times too narrow."], "caution": "Some of these results are doubtful; see the notes after them.", "values": {"magnetic_order": "antiferromagnetic", "kind_of_order_is_decided_in_this_method": true, "net_moment_μB_per_formula_unit": 0.0, "site_moments_μB": {"Nb": [0.66, -0.66]}, "with_spin_orbit": {"sizes_of_spin_moments_μB": {"Nb": 0.65}}, "without_it_on_the_same_k_points": {"sizes_of_spin_moments_μB": {"Nb": 0.66}}, "list_of_orders": [{"order": "the ground state's order (spins opposed in half of the Nb–Nb pairs at 7.47 Å and half at 7.54 Å)", "energy_meV_per_magnetic_atom": -6.3}, {"order": "spins opposed in all of the Nb–Nb pairs at 7.47 Å and none at 7.54 Å", "energy_meV_per_magnetic_atom": -3.7}, {"order": "spins opposed in none of the Nb–Nb pairs at 7.47 Å and all at 7.54 Å", "energy_meV_per_magnetic_atom": -1.7}, {"order": "spins opposed in all of the Nb–Nb pairs at 7.47 Å and all at 7.54 Å", "energy_meV_per_magnetic_atom": -1.6}, {"order": "parallel spins", "energy_meV_per_magnetic_atom": 0}]}, "structure": {"cell": {"a": 12.568, "b": 8.081, "c": 8.125, "beta": 129.58}, "sites": [["Tl", "4i", 0.251, 0, 0.7326], ["Nb", "2a", 0, 0, 0], ["I", "8j", 0.0349, 0.2459, 0.7913], ["Br", "4i", 0.2553, 0, 0.3051]], "relaxed_in": "r²SCAN+rVV10", "starting_structure": "a calculated one from the Alexandria database"}, "ground_state": {"method": "r²SCAN+rVV10", "program": "dft", "energy_above_hull_meV_per_atom": 5}, "notes_on_the_results": {"notes": ["By their coarse meshes of k-points, the list's energies can be several meV off.", "Spins are opposed in half of the Nb–Nb pairs at 7.47 Å and in half at 7.53 Å. The spins form alternating (1 1 −1) layers, 5.7 Å apart. With its spins parallel, the net moment is 1.00 μB per formula unit, which counts the spin outside the spheres too.", "This is the lowest state found from ten collinear starts. The list's distances and energies, per Nb, are from rougher runs with fewer k-points, on the structure relaxed from parallel spins. With the two compared states relaxed and with the full k-points, this state lies 6.2 meV per Nb below parallel spins. The list leaves out the state without moments, which lies at +344."]}}